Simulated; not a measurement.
{"formula": "CuAuZn4", "space_group": "C2/m", "property": "orbital make-up of the electronic states", "method": {"name": "r²SCAN, with Löwdin's projections of the states", "program": "our DFT code", "known_error": "In our tests on 61 crystals, our DFT code and VASP agreed within 0.05 eV on a centre and 1 point on a share nine times in ten, but another choice of orbitals often changes a share by 10 to 60% of itself, and typically moves a centre by 0.1 eV, or by 0.3 for an early metal's d and 0.7 for a metal's p."}, "notes": ["Our DFT code projects the states on free atoms' orbitals, made orthogonal by Löwdin's method, and our own script averages over energy, so counts and shares are approximate.", "A shell's centre is the mean energy of the middle 80% of its filled states, over all its element's atoms, and its marks are the means around their 10% and 90% points. Its count includes its share of the bonds, so a formally empty shell has one too.", "In our tests against measurement (in arXiv:1505.05245 and arXiv:2007.11150), r²SCAN put the d states of Zn and Cd 1.6 to 3.2 eV too high.", "Energies are from the Fermi level, and states are counted down to −12 eV, or −17 for Zn 3d. A shell may have gaps between its marks, so its centre is a mean and needn't be a level. Weight in a distant band can pull a mark far out, and the centre too.", "Densities of states are of both spins, and are converged to about 5%, except beside narrow peaks and in dips. Those at the Fermi level are averaged over about 0.1 eV, so beside a steep edge they take in its tail.", "These states are calculated without spin–orbit coupling, which would split Au 5d."], "caution": "Some of these results are doubtful; see the notes after them.", "values": {"filled_shells": {"Cu 3d": {"electrons_per_atom": 9.8, "centre_eV": -3.14, "lower_mark_eV": -4.2, "upper_mark_eV": -2.5}, "Au 5d": {"electrons_per_atom": 9.8, "centre_eV": -5.12, "lower_mark_eV": -7.1, "upper_mark_eV": -3.7}, "Zn 3d": {"electrons_per_atom": 10.0, "centre_eV": -7.58, "lower_mark_eV": -8.1, "upper_mark_eV": -6.9}}, "states_at_the_fermi_level_per_eV_per_atom": 0.29, "mean_states_per_eV_per_atom_in_ranges_from_the_fermi_level": {"−1.5 to 0 eV": 0.32, "−0.3 to 0 eV": 0.29, "0 to 0.3 eV": 0.28, "0 to 1.5 eV": 0.24}, "shares_at_the_fermi_level_percent": {"Cu 3d": 4, "Au 5d": 3, "Zn 3d": 1, "the rest": 92}, "states_at_the_fermi_level_per_eV_per_atom_of_its_element": {"Cu 3d": 0.065, "Au 5d": 0.055, "Zn 3d": 0.006}}, "structure": {"cell": {"a": 5.16, "b": 7.083, "c": 5.37, "beta": 112.34}, "sites": [["Cu", "2a", 0, 0, 0], ["Au", "2d", 0, 0.5, 0.5], ["Zn", "8j", 0.2472, 0.3093, 0.2333]], "relaxed_in": "r²SCAN", "starting_structure": "a calculated one from the Alexandria database"}, "ground_state": {"method": "r²SCAN", "program": "our DFT code", "energy_above_hull_meV_per_atom": 80, "magnetic_order": "none"}, "notes_on_the_results": {"notes": ["Within 1.5 eV of the Fermi level the density of states, per eV and atom and averaged over about 0.1 eV, is highest (0.37) at the lower end of that range. Within 1.5 eV of the Fermi level it is lowest (0.20) at +1.45 eV.", "The rest of the states lies in shells that aren't named, such as most elements' outer s, or in no orbital, as between the atoms. At the Fermi level it is so large that the named shells are a poor description. Most metals' empty p shells aren't projected on, so their neighbours' counts and shares take in part of that weight."]}, "run_times": {"this_property": ["Our DFT code, r²SCAN single point with density of states (6 atoms, 567 k-points, 3,757-point k-mesh for the density of states): 34 s on 16 vCPUs (Intel Xeon)."]}}